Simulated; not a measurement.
{"material": "amorphous HfO₂ on InP", "family": "amorphous insulators on silicon, germanium and other cubic channels", "design": {"channel": "InP", "host": "Hf", "guest": null, "share": 0.5, "nitrogen": 0}, "what": "band alignment of amorphous HfO₂ and InP(001), as the mean of 10 stacks", "method": "A stack is periodic, with two abrupt interfaces on InP(001), and has no native oxide, interlayer, hydrogen or fixed charge. Both of the channel's faces end in In. The insulator has just enough extra anions to take the electrons of the faces' cut bonds. The insulator was melted and quenched between the faces by the learned potential PET-MAD, with every mass set to 25 u, under restraints that keep the channel whole, its back bonds free of anions, the anions apart and the film unpolarised. Then r²SCAN relaxed it for up to about eight steps at one k-point, with the channel's inner planes held, and lined up the two sides by the potentials at their atoms. The insulator's edges are medians over 6 cells of the glass alone, which PET-MAD quenched and r²SCAN relaxed. They are from PBE0 with 1/ε∞ of exact exchange, in one snapshot of PET-MAD's zero-point and 300 K vibrations. The channel's edges are HSE06's at r²SCAN's lattice, with the valence edge raised as spin–orbit coupling raises r²SCAN's. The code is our DFT code, but for the channel's lattice and spin–orbit shift and the glass's ε∞, which are VASP's. The optical permittivity is from r²SCAN in VASP.", "check_against_measurements": {"summary": "This method failed its check, against internal photoemission from one group on 12 channels and photoemission from seven groups on silicon. Between channels, a change in the insulator's conduction edge over the channel's valence edge was 0.68 eV off (root mean square), where 0.5 was allowed and predicting no change gives 0.70. A change of insulator was 0.69 eV off for electrons, against 0.64, and 0.87 for holes, against 0.92. Without silica, both were about twice as far off as predicting no change. Against internal photoemission, the conduction edges of insulators other than silica lay 0.5 eV too low on silicon, on average, and 0.5 eV too high on germanium. Barriers for holes were 0.7 eV too high on average, and Al₂O₃'s and HfO₂'s on silicon 0.9 to 2.3 eV too high. Nine of the alloy channels weren't compared, SiGe among them. The channel's gap, which the barrier for electrons subtracts, is unchecked, as are the density, the permittivity and the bonds.", "properties": {}}, "caveats": ["The potential feels no long-range field, and it sets where the ions near the interface end up, and so the interface's dipole. Melting eight pairs again in r²SCAN moved their mean barriers by up to 0.7 eV, and the standard errors leave that out.", "A stack has a gap if r²SCAN gives it over 0.3 eV at its one k-point. The others are averaged in, and the mean is unsound if they are the majority.", "By our own rule, a cell is partly crystallised if its cations' strongest Bragg peak is over half a perfect crystal's. Glassy ones have 0.15 to 0.4 of it, and some lie between.", "The hybrid's gaps of these glasses can miss those of real films by about 2 eV either way. Silica's is 9.9 eV against a measured 8.9 (Afanas'ev and Stesmans, 2000)."], "percent_of_stacks_with_a_gap": 100.0, "channel_gap_ev": 1.329, "values": {"electron_barrier_ev": 2.655, "hole_barrier_ev": 2.249, "insulator_gap_ev": 6.233, "density_g_cm3": 8.912, "optical_permittivity": 4.128}, "standard_errors_of_sampling": {"electron_barrier_ev": 0.088, "hole_barrier_ev": 0.112, "insulator_gap_ev": 0.142, "density_g_cm3": 0.178, "optical_permittivity": 0.071}, "standard_deviation_between_stacks_ev": 0.212, "with_the_glass_edges_from": {"r2scan": {"electron_barrier_ev": 2.0, "hole_barrier_ev": 1.323}, "hse06": {"electron_barrier_ev": 2.405, "hole_barrier_ev": 2.028}, "dielectric_dependent_pbe0_at_rest": {"electron_barrier_ev": 2.76, "hole_barrier_ev": 2.337}}, "partly_crystallised_but_counted_with_the_rest": {"stacks": "0 of 10", "cells_of_the_glass": "0 of 6"}, "definitions": "The barrier for holes is the channel's valence edge less the insulator's, and that for electrons is the insulator's conduction edge less the channel's. By our own rule, the glass's valence edge passes over one filled level for every 20 anions, which in oxides usually puts it 0.2 to 0.7 eV under the highest, and with nitrogen can put it further. Its conduction edge passes over up to as many empty levels that are spread over fewer than ten atoms.", "run_times": ["r²SCAN and HSE06 on the channel's crystal in our DFT code (8 atoms): 28 s on 16 vCPUs (AMD EPYC).", "melt, quench and vibrations of the glass with PET-MAD, 6 runs (99 atoms): 858 to 1,550 s each on 4 vCPUs (AMD EPYC, Intel Xeon).", "r²SCAN relaxation of the glass in our DFT code, 6 runs (99 atoms): 121 to 575 s each on 16 vCPUs (AMD EPYC, Intel Xeon).", "levels of the glass in our DFT code, once with HSE06 and twice with dielectric-dependent PBE0, 6 runs (99 atoms): 457 to 883 s each on 16 vCPUs (AMD EPYC, Intel Xeon).", "melt and quench of the insulator on the channel with PET-MAD, 10 runs (238 atoms): 680 to 1,506 s each on 16 vCPUs (AMD EPYC, Intel Xeon).", "r²SCAN relaxation of the stack in our DFT code, 10 runs (238 atoms): 224 to 832 s each on 16 vCPUs (AMD EPYC, Intel Xeon)."]}